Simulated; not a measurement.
{"property": "XPS core-level shifts at a defect", "host": "bixbyite Y₂O₃", "formula": "Y2O3", "space_group": "Ia-3", "defect": "Al on a site of Y next to a vacancy of Y", "symbol": "Al_Y–v_Y(-3)", "charge": -3, "series": ["Core-level shifts of Al in bixbyite Y₂O₃", "Core-level shifts of the host's atoms around a guest on a site of Y next to a vacancy of Y in bixbyite Y₂O₃"], "method": "Every value is calculated by DFT, and not measured, in the plane-wave PAW program VASP 6.6.1. The cell has 160 sites, on a lattice from r²SCAN in our DFT code, with one mean-value k-point, a cutoff of 410 eV and the PAW files Al_GW, O and Y_sv. The start is the lowest state of this charge in an earlier search of many sites, shapes and spins, in r²SCAN and HSE06. Its relaxation is in the meta-GGA r²SCAN, as a closed shell. That state's bonds, charges and core levels are used to choose at most three atoms, within 5.5 Å of the defect. On that structure, r²SCAN, the screened hybrid HSE06 and the GGA PBEsol give each one's binding energy as the difference of two total energies (ΔSCF), without and with a whole core hole. Its electron leaves the cell, the valence electrons relax, and the atoms and the other core electrons are held. The hole has no spin, and there is no spin–orbit coupling. Such an energy holds a constant of the PAW file, so only its shift is given, from a reference in the same supercell. Our own code aligns each cell with the perfect one by its far atoms' core levels, and takes out the potential of a charged defect's images, as Kumagai and Oba's point charges (Phys. Rev. B 89, 195205) in the crystal's calculated static permittivity. Bader charges are from critic2, with the smooth valence density summed in the whole density's basins, so they can differ from all-electron ones. The warm-ups start from neutral atoms' density, which in a charged cell draws a harmless warning from VASP's mixer (BRMIX).", "definitions": "A positive shift is to a higher binding energy. It's that between two peaks of one sample, with one Fermi level, in the limit of few defects. A defect that moves the Fermi level also moves all the peaks together, which isn't counted. A charged defect's own potential is counted, with no screening by free carriers or by a nearby defect of the other sign. The initial-state part is from the Kohn–Sham core level in the ground state, and the screening part is the rest, which is negative where the electrons screen the hole better than at the reference. The final state is the one that an SCF with a closed shell reached, and there are no satellites, widths or intensities. Few atoms lie beside a dilute defect, so a shift doesn't show that its peak could be seen. A small v is a vacancy.", "lab_check": "This method missed its lab check, whose mark was a mean miss of 25%. On 36 shifts of a host's atom with one or two known bonds changed, r²SCAN's mean miss was 0.63 eV, or 56% of the measured shifts' mean size (59% in HSE06 and 52% in PBEsol). Of the 34 that were measured at 0.3 eV or more, it gave 33 the right sign and 1 almost no shift, but it gave the smaller shift of Si–H in silicon the wrong sign. All are lines of O, C, Si, Ge or As, so no metal's line was checked, and none was measured at a lone defect in a bulk crystal. They are of the same bond at a surface, at an interface or in a film, where its strain, screening and charge differ. Our shift was too large in 13 of the 14 where our defect was charged (mostly O–H), and too small in 15 of the 22 where it was neutral. On 6 shifts between two forms of a guest, mostly in heavily doped or implanted samples, r²SCAN's mean miss was 2.55 eV (89%), with every sign right. Most of that miss is from two shifts in SiO₂ between forms of opposite charge, which it made about 2.5 times too large.", "known_error": "In our tests in r²SCAN, a cell about twice as large moved 35 shifts at 16 charged defects by a mean 0.02 eV (1.5% of their mean size) and at most 0.08, and 12 shifts at 6 neutral ones by a mean 0.04 eV (6%) and at most 0.15, at a deep defect in silicon. A cutoff of 600 eV with harder PAW files for the light elements moved 20 shifts by a mean 0.01 eV (0.7%). Like atoms' core levels in the perfect cells differ by up to 0.04 eV, and mostly by under 0.01, so a shift of under 0.1 eV means little. Searching 61 defects again, with three times the random moves, found a lower state at 7 of their 183 stable charges (4%).", "notes": ["In our tests on a few gas molecules, the frozen core of this PAW file for Al put two Al 2p shifts a mean 0.15 eV (12%) off all-electron ΔSCF's in PySCF."], "lines": [{"line": "Al 2p", "atom": "Al1", "which": "the defect's own Al", "neighbours_in_r²SCAN": "4 O at 1.77 to 1.87 Å", "Bader_charge_in_r²SCAN_e": 2.47, "against": "the line of Al_Y(0) in the same crystal", "shift_eV": {"r²SCAN": -1.14, "HSE06": -1.15, "PBEsol": -1.09}, "agreement_between_methods": "The three methods agree on the sign. They span 0.06 eV, or 5% of their mean size.", "parts_in_r²SCAN_eV": {"initial_state": -1.17, "screening": 0.03}, "alignment_and_images_included_in_r²SCAN_eV": -0.77, "reference_sites_in_r²SCAN": [{"neighbours": "4 O at 1.85 to 1.89 Å", "Bader_charge_e": 2.48}]}, {"line": "O 1s", "atom": "O2", "which": "the O whose bonds the defect changes most, or one of several such, which is on or near a site of its own, 1.8 Å from the nearest part of the defect", "neighbours_in_r²SCAN": "1 Al at 1.77 Å and 2 Y at 2.18 to 2.37 Å", "Bader_charge_in_r²SCAN_e": -1.55, "against": "the line of O in the perfect crystal", "shift_eV": {"r²SCAN": -0.93, "HSE06": -0.98, "PBEsol": -0.95}, "agreement_between_methods": "The three methods agree on the sign. They span 0.05 eV, or 5% of their mean size.", "parts_in_r²SCAN_eV": {"initial_state": -1.21, "screening": 0.28}, "alignment_and_images_included_in_r²SCAN_eV": -0.79, "reference_sites_in_r²SCAN": [{"neighbours": "4 Y at 2.25 to 2.33 Å", "Bader_charge_e": -1.47}]}, {"line": "O 1s", "atom": "O7", "which": "of the O at and around the defect, the one with the largest initial-state shift, which is on or near a site of its own, 2.6 Å from the nearest part of the defect", "neighbours_in_r²SCAN": "3 Y at 2.14 to 2.25 Å", "Bader_charge_in_r²SCAN_e": -1.42, "against": "the line of O in the perfect crystal", "shift_eV": {"r²SCAN": -1.46, "HSE06": -1.51, "PBEsol": -1.41}, "agreement_between_methods": "The three methods agree on the sign. They span 0.10 eV, or 7% of their mean size.", "parts_in_r²SCAN_eV": {"initial_state": -1.46, "screening": 0.0}, "alignment_and_images_included_in_r²SCAN_eV": -0.77, "reference_sites_in_r²SCAN": [{"neighbours": "4 Y at 2.25 to 2.33 Å", "Bader_charge_e": -1.47}]}], "structure_in_r²SCAN": {"shape": "One Al lies 0.51 Å from a 6-fold site of Y, with 4 O at 1.77 to 1.87 Å. A 6-fold site of Y is empty, 3.54 Å from the Al. The empty site of Y is of kind 1 of 2, which has 6 O at 2.28 Å in the perfect crystal. The site of Y that holds Al is of kind 2 of 2, which has 6 O at 2.25 to 2.33 Å in the perfect crystal.", "largest_force_eV_per_Å": 0.03, "triplet_above_the_closed_shell_at_this_structure_and_k_point_eV": 4.7, "nearest_and_most_shifted_atoms": {"columns": "atom, x, y and z (Å from the defect's middle), Bader charge (e), and initial-state shift (eV; Al 2p, O 1s and Y 3d) from its own site in the perfect crystal, or for one of the defect's own atoms from its reference", "rows": ["Al1 1.341 0.018 -1.155 +2.47 -1.17", "O2 0.679 1.430 -0.327 -1.55 -1.21", "O3 2.698 -0.873 -0.333 -1.55 -0.61", "O4 0.229 -1.376 -0.726 -1.54 -1.15", "O5 2.361 0.774 -2.532 -1.57 -0.47", "O6 0.154 -1.218 2.783 -1.43 -1.33", "O7 -2.862 1.219 -0.534 -1.42 -1.46", "O8 -3.069 -1.532 2.430 -1.42 -1.39", "O9 -2.632 1.703 2.710 -1.42 -1.42", "O10 -0.513 1.601 -2.988 -1.44 -1.23", "O11 -0.057 -1.557 -3.538 -1.43 -1.45", "Y12 1.241 -2.201 1.122 +2.20 -0.58", "Y13 -1.266 2.499 -1.169 +2.20 -0.86", "Y14 -1.377 -2.598 3.433 +2.19 -0.90", "Y15 -3.957 2.266 1.123 +2.19 -1.00", "Y16 -3.654 0.024 3.784 +2.19 -0.95", "Y17 -1.381 -0.013 -4.180 +2.19 -1.20"]}, "references": {"Al_Y(0)": "One Al lies on a 6-fold site of Y, with 4 O at 1.85 to 1.89 Å. The site of Y that holds Al is of kind 2 of 2, which has 6 O at 2.25 to 2.33 Å in the perfect crystal."}, "primitive_cell_Å": ["5.3045 5.3045 5.3045", "5.3045 -5.3045 -5.3045", "-5.3045 5.3045 -5.3045"], "supercell_matrix": [[-1, 1, 0], [0, -1, 1], [1, 2, 1]], "nearest_image_Å": 15}, "run_times": ["r²SCAN relaxation in VASP, with core levels and a triplet's single point, 2 runs (159 to 160 atoms): 1,263 to 1,371 s each on 16 vCPUs (Intel Xeon).", "r²SCAN relaxation of the perfect cell in VASP, with core levels and Bader charges (160 atoms): 566 s on 16 vCPUs (AMD EPYC).", "r²SCAN single point in VASP, and its Bader charges in critic2, 3 runs (159 to 160 atoms): 367 to 779 s each on 16 vCPUs (AMD EPYC).", "r²SCAN single points without a core hole and with each, in VASP, from a semilocal warm-up, 3 runs (159 to 160 atoms): 532 to 1,895 s each on 16 vCPUs (AMD EPYC, Intel Xeon).", "HSE06 single point without a core hole, in VASP, from a semilocal warm-up, 3 runs (159 to 160 atoms): 2,219 to 4,765 s each on 16 vCPUs (AMD EPYC, Intel Xeon).", "HSE06 single point with a core hole, in VASP, from a semilocal warm-up, 5 runs (159 to 160 atoms): 2,608 to 4,084 s each on 16 vCPUs (AMD EPYC, Intel Xeon).", "PBEsol single points without a core hole and with each, in VASP, from a semilocal warm-up, 3 runs (159 to 160 atoms): 437 to 1,054 s each on 16 vCPUs (AMD EPYC, Intel Xeon).", "PBEsol single point without a core hole, in VASP, from a semilocal warm-up (160 atoms): 256 s on 16 vCPUs (AMD EPYC)."]}